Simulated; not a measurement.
{"material": "amorphous SiO₂/largely crystalline HfO₂ with an oxide layer of 75% W and 25% Rb", "family": "dipole layers between amorphous silica and largely crystalline hafnia", "design": {"dopant": "W", "codopant": "Rb", "share": 25}, "added_cations_1e14_per_cm2": {"Rb": 1.81, "W": 5.44}, "method": "Learned potentials made this structure. NEP89 quenched the two films, and PET-MAD relaxed them, and then, with every mass set to 25 u, melted the middle of the stack at 5000 K, held it at 3200 K for 4.5 ps, cooled it to 1400 K in 9 ps and then to 100 K, and relaxed it. r²SCAN at 500 eV (PAW, Γ point, dipole correction) then relaxed it for up to 12 steps, towards 0.12 eV/Å. Atoms tagged 0 stayed where the potentials put them, and those tagged 2 moved as one body. The undoped stacks' and crystalline oxides' values were calculated beforehand in the DFT code, with the same PAW files. A threshold shift is the vacuum step of a blank, which is the same stack with a layer of HfO₂, less this stack's.", "check_against_measurements": "This method missed its check: for six elements, differences between mean shifts were 0.32 V off, where 0.25 was allowed and predicting no change gives 0.44. That supports a large change's direction, and not its size. The other quantities are unchecked. No measured shift was compared for Rb. No measured shift was compared for W.", "limits": "There is no silicon channel, gate metal or fixed charge, and the layer was put at the interface by hand. The potentials have no explicit long-range electrostatics. PET-MAD's energies favour large dipoles more than r²SCAN's do, so it probably exaggerates differences between layers. The slab's free faces can set its gap. The melt's height is fixed by an assumed volume for each oxide, which the added thickness mostly repeats.", "note": "This is one small glass. Its step scatters from glass to glass by 0.6 to 1.2 V, depending on the layer, so only the mean of many is a prediction. A state's shares are as the DFT code divides it among the atoms, and another division would give other shares.", "zero_of_the_shifts": "The blank only adds HfO₂ to HfO₂, which should shift nothing, yet its vacuum step lies 0.26 ± 0.05 V from that of the stack with no layer, for an unknown cause. So the zero of these shifts is unsure by about that much, and those from the blank were mostly more negative than the measured ones.", "threshold_shift_of_all_cells_V": {"mean": -0.943, "standard_error": 0.091, "cells": 125, "mean_from_the_stack_with_no_layer": -0.665}, "r2SCAN": {"vacuum_step_hafnia_less_silica_eV": -0.434, "slab_gap_eV": 2.997, "highest_filled_state_shares": {"O": 0.95, "Si": 0.0, "Hf": 0.04, "W": 0.0, "Rb": 0.0}, "lowest_empty_state_shares": {"O": 0.41, "Si": 0.0, "Hf": 0.03, "W": 0.55, "Rb": 0.0}, "threshold_shift_V": -0.657, "largest_force_left_eV_per_angstrom": 0.075, "dopants": {"Rb": {"effective_coordination_number": 5.27, "oxygen_bond_angstrom": 2.978, "share_of_its_oxygens_on_Si": 0.27, "share_of_its_oxygens_on_Hf": 0.45}, "W": {"effective_coordination_number": 4.18, "oxygen_bond_angstrom": 1.812, "share_of_its_oxygens_on_Si": 0.0, "share_of_its_oxygens_on_Hf": 0.68}}, "Si_O_Si_bridges": 48, "oxygens_on_one_Si": 0, "O_O_bonds": 0}, "structure_from_the_learned_potentials": {"cell_angstrom": [10.5, 10.5, 31.0], "elements": "O O O Si O O Si Si O O O O O O Si O O Si Si O O O Si O O Si Si Si Si O O O Si Si O O O O O O O O O Si O Si O O O O O O Si Si Si O Si O Si O Si O O Si O Si Si O O O O O O O Hf Hf O O O Hf O O O Hf O Hf Hf O O O O Hf O Hf O O Hf O Hf O Hf O O Hf O Hf O O O O O O Hf O O O O Hf Hf Hf O O O O O Hf O Hf O O O Hf Hf Hf O O Hf O Hf O O O O O O O O O O O O O W W W O W O O W O O Rb Rb O O O O W O O", "tags": "010101000100110001111001111100000010100001110011001100111000000011110011212111122111122221111111211112222122122221112211222111121211211221221121111111111111111111111111111", "positions_angstrom": [[1.491, 1.993, 9.035], [2.211, 4.188, 10.469], [9.067, 2.102, 5.529], [3.547, 9.872, 11.525], [9.126, 8.83, 7.687], [2.673, 5.887, 12.473], [10.117, 4.784, 8.411], [3.852, 3.66, 6.698], [1.049, 8.034, 7.754], [2.199, 0.007, 10.825], [8.272, 7.332, 5.686], [5.706, 0.946, 8.256], [7.2, 2.213, 9.948], [0.458, 10.151, 8.881], [5.2, 6.271, 7.313], [8.322, 10.027, 5.492], [3.523, 3.583, 8.258], [0.993, 0.684, 9.948], [2.108, 4.382, 12.088], [0.481, 4.313, 12.359], [9.066, 9.124, 12.047], [2.605, 4.09, 5.786], [10.39, 8.672, 8.689], [3.173, 3.223, 12.655], [9.142, 6.288, 11.91], [7.32, 2.506, 11.547], [8.761, 0.06, 11.308], [9.6, 4.744, 11.566], [1.323, 4.971, 6.16], [8.034, 4.657, 5.883], [4.728, 7.453, 6.307], [4.507, 6.543, 8.76], [7.152, 0.854, 9.007], [3.943, 8.838, 6.603], [2.562, 7.385, 10.315], [4.949, 4.838, 6.608], [9.979, 4.712, 9.993], [9.481, 3.463, 7.707], [6.614, 1.457, 5.81], [8.233, 0.871, 7.788], [0.058, 4.29, 5.421], [7.766, 10.224, 10.034], [5.804, 2.756, 12.142], [3.832, 7.91, 9.427], [1.112, 4.947, 7.788], [1.286, 8.006, 6.141], [10.189, 0.831, 10.953], [3.866, 2.204, 10.346], [4.82, 10.1, 6.176], [6.773, 6.34, 7.574], [8.33, 3.757, 11.848], [10.04, 7.847, 10.003], [9.26, 3.594, 6.09], [5.319, 1.043, 6.666], [2.731, 3.004, 9.497], [3.097, 8.664, 12.559], [4.272, 2.225, 11.907], [9.29, 6.03, 7.771], [9.034, 8.709, 6.062], [0.013, 8.662, 5.413], [8.076, 6.075, 6.69], [2.578, 8.879, 5.752], [1.52, 6.485, 5.664], [8.101, 0.973, 6.165], [4.503, 9.032, 10.475], [2.292, 7.379, 11.927], [9.81, 7.732, 11.593], [0.758, 7.716, 12.318], [3.565, 8.89, 8.182], [4.25, 2.17, 6.27], [4.217, 0.629, 12.33], [7.968, 1.152, 12.218], [6.889, 5.374, 24.881], [7.876, 3.909, 21.944], [4.177, 5.611, 24.981], [1.588, 7.185, 20.119], [2.894, 8.856, 20.186], [5.06, 6.791, 20.604], [2.225, 7.414, 18.035], [4.293, 1.708, 25.02], [8.201, 0.259, 25.023], [0.605, 10.1, 21.67], [8.195, 7.445, 20.49], [9.477, 8.98, 21.252], [3.134, 8.539, 15.713], [6.958, 7.301, 24.194], [1.395, 3.567, 23.412], [5.255, 7.324, 25.414], [10.474, 3.491, 25.0], [8.498, 0.146, 20.546], [8.674, 5.134, 14.879], [1.285, 3.6, 19.683], [2.689, 2.078, 19.247], [1.568, 0.22, 19.971], [8.213, 1.374, 22.696], [0.779, 3.947, 17.718], [9.551, 9.081, 24.816], [2.618, 6.638, 21.951], [3.896, 5.154, 21.219], [4.842, 3.726, 19.506], [8.885, 2.26, 20.965], [8.017, 8.059, 25.587], [8.304, 6.184, 23.05], [9.167, 5.11, 24.574], [5.684, 1.957, 23.587], [4.389, 1.827, 20.829], [2.707, 2.117, 23.938], [4.887, 5.398, 23.166], [2.748, 10.327, 17.96], [2.323, 5.023, 24.418], [2.972, 10.5, 25.18], [8.476, 9.014, 23.105], [6.379, 3.879, 23.432], [7.097, 10.323, 14.677], [3.324, 9.331, 22.892], [2.298, 3.72, 21.562], [10.25, 6.77, 25.06], [4.166, 8.938, 24.65], [3.857, 1.759, 17.535], [4.569, 8.78, 21.319], [4.624, 3.658, 25.495], [5.485, 0.018, 25.14], [8.012, 3.298, 24.479], [4.824, 0.633, 16.021], [0.084, 7.219, 21.607], [8.947, 5.621, 21.199], [4.984, 3.464, 21.828], [9.378, 1.803, 24.357], [5.023, 8.102, 17.745], [0.199, 0.353, 24.968], [0.175, 8.979, 19.436], [6.976, 0.166, 19.262], [6.821, 0.118, 23.514], [6.587, 7.191, 19.07], [0.199, 1.714, 19.877], [2.87, 7.351, 24.876], [1.68, 0.221, 23.447], [7.369, 2.335, 19.612], [1.286, 6.828, 23.669], [5.791, 8.772, 23.247], [0.246, 1.944, 22.827], [0.02, 5.093, 22.984], [0.828, 8.797, 23.783], [10.266, 8.206, 16.659], [10.0, 4.023, 20.494], [2.752, 0.889, 21.488], [10.225, 2.817, 15.57], [8.116, 6.699, 17.665], [8.046, 9.018, 18.45], [6.019, 9.006, 19.922], [3.329, 3.698, 16.979], [2.43, 5.368, 19.698], [3.333, 8.639, 17.431], [1.68, 3.42, 16.22], [6.362, 4.0, 18.558], [5.037, 0.958, 19.047], [8.637, 3.636, 15.698], [1.819, 4.476, 14.839], [2.144, 1.662, 16.107], [6.576, 1.007, 15.788], [5.794, 5.504, 17.79], [5.529, 0.296, 21.57], [4.352, 5.815, 15.26], [0.777, 9.915, 14.7], [7.331, 5.162, 19.739], [5.785, 2.748, 17.236], [8.133, 3.876, 17.384], [7.477, 0.652, 17.265], [9.469, 7.794, 18.129], [7.304, 2.572, 14.936], [10.376, 6.458, 19.099]]}, "structure_after_r2SCAN": {"cell_angstrom": [10.5, 10.5, 31.0], "elements": "O O O Si O O Si Si O O O O O O Si O O Si Si O O O Si O O Si Si Si Si O O O Si Si O O O O O O O O O Si O Si O O O O O O Si Si Si O Si O Si O Si O O Si O Si Si O O O O O O O Hf Hf O O O Hf O O O Hf O Hf Hf O O O O Hf O Hf O O Hf O Hf O Hf O O Hf O Hf O O O O O O Hf O O O O Hf Hf Hf O O O O O Hf O Hf O O O Hf Hf Hf O O Hf O Hf O O O O O O O O O O O O O W W W O W O O W O O Rb Rb O O O O W O O", "tags": "010101000100110001111001111100000010100001110011001100111000000011110011212111122111122221111111211112222122122221112211222111121211211221221121111111111111111111111111111", "positions_angstrom": [[1.491, 1.993, 9.035], [2.209, 4.158, 10.502], [9.067, 2.102, 5.529], [3.53, 9.845, 11.513], [9.126, 8.83, 7.687], [2.668, 5.859, 12.463], [10.117, 4.784, 8.411], [3.852, 3.66, 6.698], [1.049, 8.034, 7.754], [2.192, -0.008, 10.806], [8.272, 7.332, 5.686], [5.706, 0.946, 8.256], [7.202, 2.212, 9.935], [0.458, 10.152, 8.862], [5.2, 6.271, 7.313], [8.322, 10.027, 5.492], [3.523, 3.583, 8.258], [0.988, 0.681, 9.938], [2.093, 4.342, 12.138], [0.455, 4.296, 12.349], [9.053, 9.102, 12.014], [2.605, 4.09, 5.786], [10.39, 8.672, 8.689], [3.176, 3.166, 12.636], [9.105, 6.275, 11.882], [7.318, 2.49, 11.538], [8.754, 0.044, 11.292], [9.583, 4.733, 11.563], [1.323, 4.971, 6.16], [8.034, 4.657, 5.883], [4.728, 7.453, 6.307], [4.507, 6.543, 8.76], [7.152, 0.854, 9.007], [3.943, 8.838, 6.603], [2.541, 7.367, 10.297], [4.949, 4.838, 6.608], [9.972, 4.7, 9.987], [9.481, 3.463, 7.707], [6.614, 1.457, 5.81], [8.233, 0.871, 7.788], [0.058, 4.29, 5.421], [7.75, 10.212, 10.019], [5.8, 2.728, 12.12], [3.816, 7.898, 9.426], [1.112, 4.947, 7.788], [1.286, 8.006, 6.141], [10.175, 0.82, 10.927], [3.876, 2.18, 10.319], [4.82, 10.1, 6.176], [6.773, 6.34, 7.574], [8.314, 3.745, 11.83], [10.036, 7.831, 9.985], [9.26, 3.594, 6.09], [5.319, 1.043, 6.666], [2.732, 3.001, 9.506], [3.065, 8.641, 12.535], [4.274, 2.189, 11.882], [9.29, 6.03, 7.771], [9.034, 8.709, 6.062], [0.013, 8.662, 5.413], [8.076, 6.075, 6.69], [2.578, 8.879, 5.752], [1.52, 6.485, 5.664], [8.101, 0.973, 6.165], [4.497, 9.0, 10.473], [2.278, 7.343, 11.916], [9.791, 7.71, 11.576], [0.74, 7.667, 12.29], [3.565, 8.89, 8.182], [4.25, 2.17, 6.27], [4.224, 0.595, 12.297], [7.964, 1.136, 12.192], [6.885, 4.987, 24.693], [7.925, 3.511, 21.767], [4.172, 5.224, 24.793], [1.613, 6.814, 19.938], [2.946, 8.483, 19.968], [5.094, 6.414, 20.429], [2.286, 7.033, 17.867], [4.289, 1.321, 24.833], [8.196, -0.128, 24.835], [0.618, 9.728, 21.481], [8.245, 7.063, 20.283], [9.494, 8.603, 21.078], [3.213, 8.162, 15.576], [6.954, 6.914, 24.007], [1.39, 3.18, 23.224], [5.251, 6.937, 25.226], [10.47, 3.104, 24.812], [8.532, -0.221, 20.364], [8.599, 4.883, 14.718], [1.312, 3.224, 19.52], [2.719, 1.712, 19.063], [1.592, -0.159, 19.78], [8.206, 0.982, 22.516], [0.822, 3.657, 17.551], [9.547, 8.694, 24.628], [2.644, 6.271, 21.756], [3.92, 4.784, 21.036], [4.859, 3.298, 19.283], [8.93, 1.872, 20.809], [8.013, 7.672, 25.4], [8.3, 5.797, 22.862], [9.163, 4.724, 24.387], [5.68, 1.57, 23.4], [4.401, 1.454, 20.639], [2.703, 1.73, 23.751], [4.883, 5.011, 22.978], [2.762, 9.975, 17.75], [2.318, 4.636, 24.23], [2.967, 10.113, 24.992], [8.472, 8.627, 22.918], [6.374, 3.492, 23.245], [7.053, 10.063, 14.448], [3.319, 8.952, 22.704], [2.323, 3.338, 21.376], [10.246, 6.384, 24.873], [4.162, 8.55, 24.462], [3.907, 1.466, 17.368], [4.596, 8.431, 21.143], [4.62, 3.271, 25.307], [5.48, -0.369, 24.953], [8.008, 2.911, 24.291], [4.807, 0.342, 15.823], [0.109, 6.844, 21.436], [8.989, 5.232, 21.036], [5.026, 3.092, 21.614], [9.374, 1.416, 24.17], [5.092, 7.764, 17.6], [0.195, -0.034, 24.78], [0.227, 8.582, 19.263], [7.031, -0.208, 19.056], [6.816, -0.269, 23.327], [6.596, 6.81, 18.927], [0.236, 1.341, 19.685], [2.866, 6.964, 24.688], [1.676, -0.166, 23.259], [7.406, 1.964, 19.414], [1.282, 6.441, 23.481], [5.787, 8.385, 23.06], [0.217, 1.584, 22.614], [0.02, 4.709, 22.786], [0.824, 8.41, 23.596], [10.304, 7.795, 16.484], [10.034, 3.646, 20.312], [2.763, 0.51, 21.295], [10.271, 2.624, 15.345], [8.116, 6.354, 17.51], [8.162, 8.719, 18.267], [6.091, 8.637, 19.773], [3.393, 3.434, 16.801], [2.459, 4.993, 19.517], [3.386, 8.282, 17.294], [1.744, 3.195, 16.055], [6.418, 3.613, 18.402], [5.069, 0.587, 18.846], [8.652, 3.371, 15.517], [1.869, 4.278, 14.675], [2.166, 1.429, 15.944], [6.562, 0.722, 15.604], [5.818, 5.127, 17.659], [5.511, -0.081, 21.393], [4.56, 5.555, 15.154], [0.885, 9.679, 14.785], [7.352, 4.758, 19.588], [5.833, 2.392, 17.015], [8.174, 3.553, 17.218], [7.484, 0.288, 17.043], [9.498, 7.419, 17.961], [7.341, 2.288, 14.765], [10.408, 6.077, 18.92]]}, "run_times": ["melt and quench of 2 cells with the learned potential PET-MAD, 64 runs (171 atoms): 2,789 to 5,677 s each on 4 vCPUs (AMD EPYC, Intel Xeon).", "r²SCAN relaxation, 128 runs (171 atoms): 146 to 1,477 s each on 16 vCPUs (AMD EPYC, Intel Xeon).", "HSE06 single point, 4 runs (171 atoms): 483 to 1,180 s each on 16 vCPUs (AMD EPYC, Intel Xeon)."]}